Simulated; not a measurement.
{"formula": "Cu3AsSe2S2", "space_group": "Fmm2", "property": "surface energy and work function", "of": {"face": "(1 0 0)", "terminations": ["Cu2S2, with CuAsSe2 at 1.90 Å beneath it as cut", "CuAsSe2, with Cu2S2 at 1.90 Å beneath it as cut"]}, "method": {"name": "r²SCAN on a slab", "program": "dft", "known_error": "In our r²SCAN tests, work functions were 0.2 eV too low on average and up to 0.7 (37 faces of 16 crystals), and five elements' mean surface energies within 21% of measurement; compounds' are untested."}, "notes": ["The surface stress is rough: in our test on one face of a metal, it went from 0.8 to 1.9 N/m with the mesh and the thickness.", "The cut breaks 4.8 Cu–Se (2.40 Å), 2.4 As–S (2.31 Å) and 2.4 Cu–S (2.29 Å) bonds per nm², for the two new faces together.", "The slab's two sides differ, so its energy and stress are their means, and any pair of numbers is in the order of the terminations.", "The slab is bare and stoichiometric. A learned potential (PET-OMat) chose its cut and starting positions, from which r²SCAN relaxed it, with its middle held. A reconstruction may have been missed, and no other thickness was tried.", "The remaining notes are on the crystal's structure and ground state.", "r²SCAN puts Cu's and Ag's filled d levels too high, so such a compound's gap is typically 0.6 to 1.1 eV too narrow, and can close."], "caution": "Some of these results are doubtful; see the notes after them.", "structure": {"cell": {"a": 7.592, "b": 7.703, "c": 10.787}, "sites": [["Cu", "4a", 0, 0, 0], ["Cu", "8b", 0.25, 0.25, 0.2241], ["As", "4a", 0, 0, 0.4894], ["Se", "8c", 0, 0.245, 0.8598], ["S", "8d", 0.2529, 0, 0.1151]], "relaxed_in": "r²SCAN", "starting_structure": "a calculated one from the Open Quantum Materials Database", "slab": {"atoms": 24, "thickness_A": 11.4, "surface_cell": {"a": 6.63, "b": 6.63, "gamma": 108.9}}}, "values": {"mean_surface_energy_J_per_m2": 0.3, "work_function_eV": [5.55, 5.57], "mean_tensile_surface_stress_averaged_over_directions_N_per_m": 0.6, "outer_atoms_move_out_from_slab_middle_A": [{"S": {"least": -0.12, "greatest": 0.13}, "Cu": -0.48}, {"As": 0.11, "Se": 0.12, "Cu": -0.54}]}, "ground_state": {"method": "r²SCAN", "program": "dft", "energy_above_hull_meV_per_atom": 28, "magnetic_order": "none"}, "notes_on_the_results": {"notes": ["The atoms of so soft a crystal can stay where the learned potential left them, with forces under the limit, so the outer atoms' moves are unsure."]}, "run_times": {"this_property": ["The learned potential PET-OMat, first guess at the structure, which DFT may not use (8 atoms): 9 s on 4 vCPUs (AMD EPYC).", "The learned potential PET-OMat, screening and relaxations of candidate slabs, 4 runs (at most 112 atoms): from 24 s (1 face) to 4.1 min (13 faces) on 16 vCPUs, summing to 6.1 min.", "r²SCAN relaxation in a fixed cell, 3 runs (cell with vacuum): from 46 s (24 atoms, 36 k-points, 6 steps) to 2.7 min (48 atoms, 28 k-points, 5 steps) on 16 vCPUs (AMD EPYC), summing to 4.2 min.", "r²SCAN single point, 6 runs: from 22 s (8 atoms, 1,458 k-points) to 1.8 min (16 atoms, 650 k-points) on 16 vCPUs, summing to 5.9 min.", "Together these used 4.3 vCPU-hours.", "These runs were for 3 cuts of its faces together."]}}